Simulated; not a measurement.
{"formula": "TiMnRu2", "space_group": "P4/mmm", "property": "Mössbauer parameters", "of": {"nucleus": "99Ru"}, "method": {"name": "r²SCAN", "program": "dft", "known_error": "In our tests its isomer shifts missed 11 measured ones by 0.06 mm/s on average, of a range of 1.9."}, "notes": ["The parameters are for atoms at rest. Velocities are for the γ ray of 89.4 keV. The coupling is eQVzz, for the excited level's tabulated quadrupole moment Q of +231 mb (Stone, IAEA, INDC(NDS)-0833, 2021).", "The hyperfine field rests on the calculated magnetic order, leaves out its orbital and dipolar parts, which can be as large, and isn't given as a value. In our tests on two oxides, with parallel spins, it was 0.9 and 2.9 times the measured one.", "The isomer shift is against Ru metal, from the density at the nucleus by a straight line that is fitted to the measured shifts of 11 sites. Four of those are complex ions, which we calculated in salts of our own choice. We haven't compared this nucleus's calculated couplings with measured ones.", "The gradients are those of the magnetic state, whose order, uneven filling of the orbitals or slight distortion can give a site a gradient or an asymmetry that the structure's symmetry forbids.", "The remaining notes are on the crystal's structure and ground state.", "r²SCAN can give a metal moments that are too large, or that the real one lacks, and can choose the wrong order."], "values": {"sites": {"Ru": {"isomer_shift_mm_per_s": -0.05, "quadrupole_coupling_mm_per_s": -0.21, "Vzz_1e21_V_per_m2": -2.77, "asymmetry": 0.28, "Vzz_axis": "at right angles to c", "contact_hyperfine_field_T": null}}}, "structure": {"cell": {"a": 4.259, "c": 3.064}, "sites": [["Ti", "1a", 0, 0, 0], ["Mn", "1c", 0.5, 0.5, 0], ["Ru", "2e", 0, 0.5, 0.5]], "relaxed_in": "r²SCAN", "starting_structure": "a calculated one from the Alexandria database"}, "ground_state": {"method": "r²SCAN", "program": "dft", "energy_above_hull_meV_per_atom": 0, "magnetic_order": "ferromagnetic"}, "notes_on_the_results": {"notes": ["At Ru the calculation gives a contact hyperfine field of −26.1 T, counted as positive along the crystal's net spin moment.", "By Löwdin's projections, Ru's d orbitals hold 7.47 electrons, and dxy + dx²−y² − (dxz + dyz)/2 − dz² is +0.01, with z along the axis of Vzz. These counts move charge from anions to cations, so they compare only between sites with like neighbours, and to about 0.03 electron. A positive imbalance makes Vzz more positive, but uneven p orbitals, which aren't counted, often outweigh it."]}, "run_times": {"this_property": ["r²SCAN single point with electric field gradients, 2 runs (4 atoms, spin-polarised): 37 s (7,056 k-points) and 81 s (17,576 k-points) on 16 vCPUs (AMD EPYC).", "r²SCAN single point (4 atoms, 3,744 k-points, spin-polarised): 1.7 min on 4 vCPUs (AMD EPYC).", "Together these used 38 vCPU-minutes."]}}